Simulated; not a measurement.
{"formula": "CrSbO5", "space_group": "C2/c", "property": "band gap and magnetic moments under pressure", "method": {"name": "r²SCAN+U (U = 1 eV on Cr), from cells of slightly less and more volume with the shape and atoms relaxed, at 0 K", "program": "dft", "known_error": "In our tests of r²SCAN on nine mostly stiff crystals without moments, the gap's dE/d ln V was on average 1.0 eV from the measured one and its dE/dP 7 meV per GPa, though a soft crystal's error per GPa can be many times that, and those tests say nothing of a magnet's slopes."}, "notes": ["The slopes leave out spin–orbit coupling, which can change them.", "The remaining notes are on the crystal's structure and ground state.", "r²SCAN+U can choose the wrong magnetic order, or give one to a crystal that really has none."], "caution": "Some of these results are doubtful; see the notes after them.", "structure": {"cell": {"a": 6.821, "b": 8.603, "c": 7.157, "beta": 112.81}, "sites": [["Cr", "4e", 0, 0.3328, 0.25], ["Sb", "4a", 0, 0, 0], ["O", "4e", 0, 0.9167, 0.25], ["O", "8f", 0.0971, 0.2103, 0.1213], ["O", "8f", 0.1915, 0.4429, 0.421]], "relaxed_in": "r²SCAN+U (U = 1 eV on Cr)", "starting_structure": "a calculated one from the Open Quantum Materials Database"}, "values": {"gap_slope_with_pressure_meV_per_GPa": 9.6, "gap_slope_with_log_volume_eV": -0.61, "least_direct_gap_slope_with_log_volume_eV": -0.53, "log_moment_slope_with_log_volume": 0.09, "hydrostatic_bulk_modulus_GPa": 62.9}, "ground_state": {"method": "r²SCAN+U", "program": "dft", "energy_above_hull_meV_per_atom": 120, "band_gap_eV": 0.78, "band_gap_with_spin_orbit_eV": 0.78, "magnetic_order": "antiferromagnetic"}, "notes_on_the_results": {"notes": ["With 2% less and more volume (steps of 0.02 in ln V), and the shape and atoms relaxed, in the same magnetic order, the pressure changes by +1.29 and −1.23 GPa, which is a bulk modulus of 62.9 GPa. Each 1% of volume changes a by 0.65%, b by 0.21% and c by 0.29%, and the angles too.", "The r²SCAN+U gap changes by +13 meV when squeezed and by −12 meV when stretched, so dE/d ln V is −0.61 eV and dE/dP is 9.6 meV per GPa.", "The least direct gap changes by +11 meV when squeezed and by −10 meV when stretched, so its dE/d ln V is −0.53 eV and its dE/dP is 8.5 meV per GPa.", "The integral of the spin density's size, which is 0.18 μB per atom, changes by −0.16% when squeezed and by +0.19% when stretched, so d ln m/d ln V is 0.09.", "A slope of under 1 eV in the volume is within the method's error, so even its sign is unsure.", "The remaining notes are on the crystal's structure and ground state.", "In our tests on oxides of tetravalent or pentavalent Cr, so narrow a gap in r²SCAN with a U was typically a quarter of HSE06's. So it may be several times too narrow, though the only one that we could set against measurement was too wide."]}, "run_times": {"this_property": ["r²SCAN+U relaxation in a fixed cell, 7 runs (28 atoms, 120 k-points, spin-polarised): from 41 s (2 steps) to 96 s (5 steps) on 16 vCPUs (AMD EPYC), summing to 7.3 min.", "r²SCAN+U single point with band energies, 3 runs (28 atoms, 120 k-points, bands at 35 k-points, spin-polarised): 31 to 36 s each on 16 vCPUs (AMD EPYC), summing to 1.7 min.", "Together these used 2.4 vCPU-hours."]}}